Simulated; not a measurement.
{"formula": "KTlTeO3", "space_group": "P-3", "property": "Bader charges", "method": {"name": "r²SCAN, with Bader's analysis of the density", "program": "our DFT code", "known_error": "In our tests on over 100 crystals, our DFT code's and VASP's mean charges of an element differed by 0.01 e in the median, and by about 0.3 e at most, in perchlorates, where our DFT code's match a calculation with all the electrons."}, "notes": ["A Bader charge is not an oxidation state: in a salt it's usually smaller, and in an alloy it also counts how the atoms share the space.", "Our own script averages the atoms' charges, and gives any maximum of the density on a bond between two like atoms of a non-metal or metalloid to those atoms.", "The values leave out spin–orbit coupling.", "The remaining notes are on the crystal's structure and ground state.", "The gap in r²SCAN is typically 20 to 30% too narrow, by our tests."], "values": {"mean_charges_e": {"K": 0.86, "Tl": 0.74, "Te": 2.15, "O": -1.25}, "mean_basin_volumes_Å3": {"K": 19.1, "Tl": 29.8, "Te": 22.7, "O": 17.6}}, "structure": {"cell": {"a": 6.31, "c": 7.227}, "sites": [["K", "1a", 0, 0, 0], ["K", "1b", 0, 0, 0.5], ["Tl", "2d", "1/3", "2/3", 0.1295], ["Te", "2d", "1/3", "2/3", 0.6425], ["O", "6g", 0.1156, 0.3739, 0.7588]], "relaxed_in": "r²SCAN", "starting_structure": "a calculated one, made by putting other elements into a structure from the Materials Project or the Crystallography Open Database and relaxing it with the learned potential PET-OMat"}, "ground_state": {"method": "r²SCAN", "program": "our DFT code", "energy_above_hull_meV_per_atom": 26, "magnetic_order": "none"}, "run_times": {"this_property": ["Our DFT code, r²SCAN single point with Bader charges (12 atoms, 144 k-points): 25 s on 4 vCPUs (Intel Xeon)."]}}